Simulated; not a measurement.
{"formula": "Ca2MgIr2Al", "space_group": "Ibam", "property": "orbital make-up of the electronic states", "method": {"name": "r²SCAN, with Löwdin's projections of the states", "program": "our DFT code", "known_error": "In our tests on 61 crystals, our DFT code and VASP agreed within 0.05 eV on a centre and 1 point on a share nine times in ten, but another choice of orbitals often changes a share by 10 to 60% of itself, and typically moves a centre by 0.1 eV, or by 0.3 for an early metal's d and 0.7 for a metal's p."}, "notes": ["Our DFT code projects the states on free atoms' orbitals, made orthogonal by Löwdin's method, and our own script averages over energy, so counts and shares are approximate.", "A shell's centre is the mean energy of the middle 80% of its filled states, over all its element's atoms, and its marks are the means around their 10% and 90% points. Its count includes its share of the bonds, so a formally empty shell has one too.", "Energies are from the Fermi level, and states are counted down to −12 eV, or −17 for Al 3p. A shell may have gaps between its marks, so its centre is a mean and needn't be a level. Weight in a distant band can pull a mark far out, and the centre too.", "Densities of states are of both spins, and are converged to about 5%, except beside narrow peaks and in dips. Those at the Fermi level are averaged over about 0.1 eV, so beside a steep edge they take in its tail.", "The empty d shell of Ca is projected on for the shares, and not for the counts.", "The d shell of Ca is wide enough to take in part of the neighbours' states, so its weight at the Fermi level can be too high.", "These states are calculated without spin–orbit coupling, which would split Ir 5d."], "caution": "Some of these results are doubtful; see the notes after them.", "structure": {"cell": {"a": 5.888, "b": 14.327, "c": 5.882}, "sites": [["Ca", "8j", 0.2458, 0.175, 0], ["Mg", "4a", 0, 0, 0.25], ["Ir", "8j", 0.2253, 0.3938, 0], ["Al", "4b", 0.5, 0, 0.25]], "relaxed_in": "r²SCAN", "starting_structure": "a calculated one from the Alexandria database"}, "values": {"filled_shells": {"Ir 5d": {"electrons_per_atom": 8.7, "centre_eV": -2.03, "lower_mark_eV": -3.3, "upper_mark_eV": -1.2}, "Al 3p": {"electrons_per_atom": 2.2, "centre_eV": -3.77, "lower_mark_eV": -6.0, "upper_mark_eV": -1.4}}, "states_at_the_fermi_level_per_eV_per_atom": 0.25, "mean_states_per_eV_per_atom_in_ranges_from_the_fermi_level": {"−1.5 to 0 eV": 0.54, "−0.3 to 0 eV": 0.31, "0 to 0.3 eV": 0.28, "0 to 1.5 eV": 0.44}, "shares_at_the_fermi_level_percent": {"Ca 3d": 28, "Ir 5d": 23, "Al 3p": 8, "the rest": 41}, "states_at_the_fermi_level_per_eV_per_atom_of_its_element": {"Ca 3d": 0.21, "Ir 5d": 0.17, "Al 3p": 0.12}}, "ground_state": {"method": "r²SCAN", "program": "our DFT code", "energy_above_hull_meV_per_atom": 42, "magnetic_order": "none"}, "notes_on_the_results": {"notes": ["Within 1.5 eV of the Fermi level the density of states, per eV and atom and averaged over about 0.1 eV, is highest (1.93) at the lower end of that range. Within 1.5 eV of the Fermi level it is lowest (0.24) at +0.05 eV.", "The rest of the states lies in shells that aren't named, such as most elements' outer s, or in no orbital, as between the atoms. At the Fermi level it is so large that the named shells are a poor description. Most metals' empty p shells aren't projected on, so their neighbours' counts and shares take in part of that weight."]}, "run_times": {"this_property": ["Our DFT code, r²SCAN single point with density of states, 2 runs (12 atoms, 7×7×7 k-mesh, 12×12×12 k-mesh for the density of states): 33 to 35 s each on 16 vCPUs (AMD EPYC).", "Of these, the runs added for the analysis of the shells (methods run: r²SCAN) used 8.8 vCPU-minutes.", "Of these, the runs added for the analysis of the Fermi level (methods run: r²SCAN) used 9.3 vCPU-minutes.", "A calculation may also rest on runs that weren't added for it."]}}